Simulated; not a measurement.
{"formula": "TlScS2", "space_group": "P6_3/mmc", "property": "Raman spectrum", "method": {"name": "harmonic modes at Γ, from force constants, Born charges and Raman tensors by perturbation theory in r²SCAN, with Placzek's formula for a powder's areas at 532 nm and 300 K, off resonance", "program": "The DFT code, with our own scripts for the modes, their symmetries and their areas", "known_error": "In our tests on 40 insulators, half of 110 measured Raman lines were met within 1.4%, and nine in ten within 7%; the line of largest area was the one that is measured strongest in 8 of 10 crystals (whose spectra we took from memory), and no efficiency was set against a measured one."}, "notes": ["Strongest means of largest area. Widths aren't calculated, and a narrow line may stand taller.", "The vibrations are calculated without spin–orbit coupling, which can shift them with such heavy atoms.", "The remaining notes are on the crystal's structure and ground state.", "With spin–orbit coupling a gap in r²SCAN is usually too narrow, so it needn't be nearer the real one than the gap without."], "caution": "Some of these results are doubtful; see the notes after them.", "values": {"lines_allowed_by_symmetry": 4, "strongest_line_cm-1": 291, "strongest_line_percent_of_area": 97, "strongest_line_efficiency_1e-9_per_cm_per_sr": 310, "total_efficiency_1e-9_per_cm_per_sr": 320, "lines": [{"frequency_cm-1": 33, "symmetry": "E2g", "area_percent_of_strongest": null, "kinetic_energy_and_motion": "Tl 100%"}, {"frequency_cm-1": 209, "symmetry": "E2g", "area_percent_of_strongest": "<1", "kinetic_energy_and_motion": "S 100%"}, {"frequency_cm-1": 212, "symmetry": "E1g", "area_percent_of_strongest": 2, "kinetic_energy_and_motion": "S 100%"}, {"frequency_cm-1": 291, "symmetry": "A1g", "area_percent_of_strongest": 100, "kinetic_energy_and_motion": "S 100%"}], "optical_modes_by_where_symmetry_allows_them": {"Raman": "A1g + E1g + 2E2g", "infrared": "2A2u + 2E1u", "neither Raman nor infrared": "2B1g + 2B2u + 2E2u"}, "mean_electronic_permittivity": 7.89}, "structure": {"cell": {"a": 3.785, "c": 14.961}, "sites": [["Tl", "2c", "1/3", "2/3", 0.25], ["Sc", "2a", 0, 0, 0], ["S", "4f", "1/3", "2/3", 0.5945]], "relaxed_in": "r²SCAN", "starting_structure": "a calculated one from the Materials Project"}, "ground_state": {"method": "r²SCAN", "program": "dft", "energy_above_hull_meV_per_atom": 0, "magnetic_order": "none"}, "notes_on_the_results": {"notes": ["Its lines under 50 cm⁻¹ aren't counted among the strongest, in the shares or in the efficiencies. They lie close to the laser's own line, and their areas go nearly as the inverse square of an unsure frequency. As calculated, and in percent of the strongest line above 50 cm⁻¹, the area is 719 at 33 cm⁻¹.", "In the vibration at 291 cm⁻¹, with the largest move of an atom taken as 0.1 Å, the first-order changes of length include +0.05 Å for Sc–S (2.60 Å long).", "With a least direct gap of only 1.98 eV in r²SCAN, the Raman strengths are rough, and in our test a gap of 1.2 eV gave ZnO the wrong strongest line. They grow fast as a gap narrows, so any error in the gap shows in them, and a laser of 2.33 eV that is near the real gap, or above it, gives other strengths, by resonance.", "A separate calculation of its harmonic spectrum, by frozen waves, found no imaginary mode at its own wavevectors.", "The remaining notes are on the crystal's structure and ground state.", "Without spin–orbit coupling, a narrow gap in r²SCAN of a compound of Sb, Te, Hg or Tl can be too wide as well as too narrow."]}, "run_times": {"this_property": ["r²SCAN DFPT Γ-point phonons, permittivity and Born charges with their ground state (8 atoms, 98 k-points, further k-points of its own for the field's response): 25 s on 16 vCPUs (AMD EPYC).", "r²SCAN DFPT Raman tensors and χ⁽²⁾ with their ground state (8 atoms, 72 k-points, 363-point k-mesh for the density and further k-points of its own for the field's response): 66 s on 16 vCPUs (Intel Xeon).", "Together these used 24 vCPU-minutes."]}}